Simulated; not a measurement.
{"formula": "Zr2Fe", "space_group": "Pnma", "property": "orbital make-up of the electronic states", "method": {"name": "r²SCAN, with Löwdin's projections of the states", "program": "our DFT code", "known_error": "In our tests on 61 crystals, our DFT code and VASP agreed within 0.05 eV on a centre and 1 point on a share nine times in ten, but another choice of orbitals often changes a share by 10 to 60% of itself, and typically moves a centre by 0.1 eV, or by 0.3 for an early metal's d and 0.7 for a metal's p."}, "notes": ["Our DFT code projects the states on free atoms' orbitals, made orthogonal by Löwdin's method, and our own script averages over energy, so counts and shares are approximate.", "A shell's centre is the mean energy of the middle 80% of its filled states, over all its element's atoms, and its marks are the means around their 10% and 90% points. Its count includes its share of the bonds, so a formally empty shell has one too.", "Energies are from the Fermi level, and states are counted down to −12 eV, or −17 for Zr 4d. A shell may have gaps between its marks, so its centre is a mean and needn't be a level. Weight in a distant band can pull a mark far out, and the centre too.", "Densities of states are of both spins, and are converged to about 5%, except beside narrow peaks and in dips. Those at the Fermi level are averaged over about 0.1 eV, so beside a steep edge they take in its tail.", "The rest of the states lies in shells that aren't named, such as most elements' outer s, or in no orbital, as between the atoms. Most metals' empty p shells aren't projected on, so their neighbours' counts and shares take in part of that weight.", "The remaining notes are on the crystal's structure and ground state.", "r²SCAN puts the magnetic metals Cr, Fe and Co too low in energy beside many of their compounds, so one that has been made can seem unstable, most of all where that element is among its competing phases.", "r²SCAN can give a metal moments that are too large, or that the real one lacks, and can choose the wrong order."], "caution": "The crystal's structure or ground state is in some doubt; see the notes after the results.", "structure": {"cell": {"a": 6.452, "b": 4.391, "c": 8.069}, "sites": [["Zr", "4c", 0.0138, 0.25, 0.1782], ["Zr", "4c", 0.1556, 0.25, 0.5792], ["Fe", "4c", 0.2404, 0.25, 0.9041]], "relaxed_in": "r²SCAN", "starting_structure": "a calculated one from the Alexandria database"}, "values": {"filled_shells": {"Zr 4d": {"electrons_per_atom": 3.2, "centre_eV": -1.7, "lower_mark_eV": -3.3, "upper_mark_eV": -0.4}, "Fe 3d": {"electrons_per_atom": 6.8, "centre_eV": -1.91, "lower_mark_eV": -3.0, "upper_mark_eV": -0.5}}, "states_at_the_fermi_level_per_eV_per_atom": 0.87, "mean_states_per_eV_per_atom_in_ranges_from_the_fermi_level": {"−1.5 to 0 eV": 1.36, "−0.3 to 0 eV": 0.89, "0 to 0.3 eV": 0.72, "0 to 1.5 eV": 1.0}, "shares_at_the_fermi_level_percent": {"Zr 4d": 53, "Fe 3d": 28, "the rest": 20}, "states_at_the_fermi_level_per_eV_per_atom_of_its_element": {"Zr 4d": 0.69, "Fe 3d": 0.72}}, "ground_state": {"method": "r²SCAN", "program": "our DFT code", "energy_above_hull_meV_per_atom": 150, "magnetic_order": "antiferromagnetic"}, "notes_on_the_results": {"notes": ["Within 1.5 eV of the Fermi level the density of states, per eV and atom and averaged over about 0.1 eV, is highest (1.74) at −0.55 eV. It stays above half of that from −1.98 to −0.03 eV, which reaches beyond those 1.5 eV. Within 1.5 eV of the Fermi level it is lowest (0.60) at +0.35 eV.", "The remaining notes are on the crystal's structure and ground state.", "Another structure of this formula, a measured one (COD 1523794) in space group I4/mcm, lies 38 meV per atom below the crystal."]}, "run_times": {"this_property": ["Our DFT code, r²SCAN single point with density of states (12 atoms, 240 k-points, 1,200-point k-mesh for the density of states, spin-polarised): 5.8 min on 16 vCPUs (Intel Xeon)."]}}